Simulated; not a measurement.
{"formula": "NiAu3Bi8", "space_group": "R-3", "property": "electric field gradients and quadrupole couplings", "method": {"name": "r²SCAN+rVV10", "program": "our DFT code", "known_error": "These runs use's own PAW data, which differ from the ground state's."}, "notes": ["Spin–orbit coupling is left out, which can move the gradients at and beside Au and Bi. In our tests it moved some heavy elements' by next to nothing, and Bi's in Bi₂Se₃ by over half."], "caution": "Some of these results are doubtful; see the notes after them.", "structure": {"cell": {"a": 9.624, "c": 11.881}, "sites": [["Ni", "3a", 0, 0, 0], ["Au", "9e", 0.5, 0, 0], ["Bi", "6c", 0, 0, 0.3726], ["Bi", "18f", 0.0047, 0.2382, 0.1181]], "relaxed_in": "r²SCAN+rVV10", "starting_structure": "a calculated one, made by putting other elements into a structure from the Materials Project or the Crystallography Open Database and relaxing it with the learned potential PET-OMat"}, "values": {"sites": {"Ni": {"Vzz_1e21_V_per_m2": -1.54, "asymmetry": 0.0, "isotope": "61Ni", "quadrupole_coupling_size_MHz": 6.04, "highest_NQR_line_MHz": 3.02}, "Au": {"Vzz_1e21_V_per_m2": -2.84, "asymmetry": 0.46, "isotope": "197Au", "quadrupole_coupling_size_MHz": 37.5, "highest_NQR_line_MHz": 19.4}, "Bi1": {"Vzz_1e21_V_per_m2": -5.43, "asymmetry": 0.0, "Vzz_axis": "along c (towards a neighbouring Bi)", "isotope": "209Bi", "quadrupole_coupling_size_MHz": 55.4, "highest_NQR_line_MHz": 9.23}, "Bi2": {"Vzz_1e21_V_per_m2": -18.8, "asymmetry": 0.88, "Vzz_axis": "towards a neighbouring Ni", "isotope": "209Bi", "quadrupole_coupling_size_MHz": 192, "highest_NQR_line_MHz": 29.9}}}, "ground_state": {"method": "r²SCAN+rVV10", "program": "our DFT code", "energy_above_hull_meV_per_atom": 9, "magnetic_order": "none"}, "notes_on_the_results": {"notes": ["The gradients are for atoms at rest. Vzz is the tensor's principal value of largest size. A coupling is the size of eQVzz/h, for the isotope's tabulated quadrupole moment Q (Stone, IAEA, INDC(NDS)-0833, 2021, and for Bi arXiv:2503.19488). A site's number counts its element's sites in the structure's order.", "By Löwdin's projections in our DFT code, Bi1's p orbital along the axis of Vzz holds 1.02 electrons, and the two across it 1.11 each on average; Bi2's p orbital along the axis of Vzz holds 1.13 electrons, and the two across it 1.05 each on average. These counts move charge from anions to cations, so they compare only between sites with like neighbours, and to about 0.03 electron. In our tests an imbalance of under 0.2 electron followed the gradient poorly.", "The gradient at Au is less sure than the known error says. Those of linear gold(I) were 11 to 38% too small, and those of square-planar gold(III) up to 1.9 mm/s off, most of all where the measured one is near zero.", "The gradient at Ni is less sure than the known error says. In our repeats of gradients over 0.3 × 10²¹ V/m² that passed our other checks, our DFT code's and VASP's sizes differed by over a quarter at 17 of 48 sites of Ni, against 4% of the sites of most other elements.", "At Ni and Au, a coarser mesh of k-points may change the gradient by up to a quarter, or by 0.04 × 10²¹ V/m² where it is small.", "Where the asymmetry is near 1, Vzz's sign and axis say little."]}, "run_times": {"this_property": ["Our DFT code, r²SCAN+rVV10 single point with electric field gradients (12 atoms, 648 k-points): 3.7 min on 4 vCPUs (Intel Xeon).", "Our DFT code, r²SCAN+rVV10 single point with electric field gradients on a coarser k-mesh as a check (12 atoms, 250 k-points): 51 s on 4 vCPUs (Intel Xeon).", "Our DFT code, r²SCAN+rVV10 single point (12 atoms, 250 k-points): 19 s on 16 vCPUs (AMD EPYC).", "Together these used 23 vCPU-minutes."]}}